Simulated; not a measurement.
{"formula": "PtAu3Zn8", "space_group": "Fmmm", "property": "Mössbauer parameters", "of": {"nucleus": "197Au"}, "method": {"name": "r²SCAN", "program": "dft", "known_error": "Those of linear gold(I) were 11 to 38% too small, and those of square-planar gold(III) up to 1.9 mm/s off, most of all where the measured one is near zero."}, "notes": ["Spin–orbit coupling is left out, which can move the gradients at and beside Pt and Au. In our tests it moved some heavy elements' by next to nothing, and Bi's in Bi₂Se₃ by over half.", "The line was fitted to shifts from −1.47 to +2.45 mm/s, so one outside that range may be further off."], "values": {"sites": {"Au1": {"isomer_shift_mm_per_s": null, "quadrupole_splitting_mm_per_s": 1.92, "Vzz_1e21_V_per_m2": 17.7, "asymmetry": 0.37, "Vzz_axis": "along a"}, "Au2": {"isomer_shift_mm_per_s": null, "quadrupole_splitting_mm_per_s": 2.18, "Vzz_1e21_V_per_m2": 20.4, "asymmetry": 0.2, "Vzz_axis": "along a"}}}, "structure": {"cell": {"a": 7.026, "b": 8.746, "c": 13.445}, "sites": [["Pt", "4a", 0, 0, 0], ["Au", "4b", 0, 0, 0.5], ["Au", "8f", 0.25, 0.25, 0.25], ["Zn", "16m", 0, 0.2459, 0.1027], ["Zn", "16n", 0.2437, 0, 0.1427]], "relaxed_in": "r²SCAN", "starting_structure": "a calculated one from the Alexandria database"}, "ground_state": {"method": "r²SCAN", "program": "dft", "energy_above_hull_meV_per_atom": 49, "magnetic_order": "none"}, "notes_on_the_results": {"notes": ["The parameters are for atoms at rest. Velocities are for the γ ray of 77.3 keV. The splitting has the sign of eQVzz, for the ground level's tabulated quadrupole moment Q of +547 mb (Stone, IAEA, INDC(NDS)-0833, 2021). A site's number counts its element's sites in the structure's order.", "At Au1 the isomer shift comes out as +4.80 mm/s.", "At Au2 the isomer shift comes out as +4.87 mm/s.", "By Löwdin's projections in the DFT code, Au1's d orbitals hold 9.80 electrons, and dxy + dx²−y² − (dxz + dyz)/2 − dz² is −0.03, with z along the axis of Vzz; Au2's d orbitals hold 9.80 electrons, and dxy + dx²−y² − (dxz + dyz)/2 − dz² is −0.04, with z along the axis of Vzz. These counts move charge from anions to cations, so they compare only between sites with like neighbours, and to about 0.03 electron. A positive imbalance makes Vzz more positive, but uneven p orbitals, which aren't counted, often outweigh it.", "The isomer shift is against a source in Pt, from the density at the nucleus by a straight line that is fitted to the measured shifts of 12 sites. It misses those by nearly a fifth of their range, so the shift isn't given as a value."]}, "run_times": {"this_property": ["r²SCAN single point with electric field gradients (12 atoms, 972 k-points): 1.9 min on 4 vCPUs (Intel Xeon).", "r²SCAN single point with electric field gradients on a coarser k-mesh as a check (12 atoms, 432 k-points): 52 s on 4 vCPUs (Intel Xeon).", "r²SCAN single point (12 atoms, 432 k-points): 54 s on 4 vCPUs (Intel Xeon).", "Together these used 15 vCPU-minutes."]}}